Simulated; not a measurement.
{"formula": "BaCa4Au4", "space_group": "P4_2/n", "property": "Bader charges", "method": {"name": "r²SCAN, with Bader's analysis of the density", "program": "our DFT code", "known_error": "In our tests on over 100 crystals, our DFT code's and VASP's mean charges of an element differed by 0.01 e in the median, and by about 0.3 e at most, in perchlorates, where our DFT code's match a calculation with all the electrons."}, "notes": ["A Bader charge is not an oxidation state: in a salt it's usually smaller, and in an alloy it also counts how the atoms share the space.", "Our own script averages the atoms' charges, and gives any maximum of the density on a bond between two like atoms of a non-metal or metalloid to those atoms.", "Electrons between the atoms, as in an electride, count as an atom's unless the density has a maximum there.", "The values leave out spin–orbit coupling."], "structure": {"origin_choice": 2, "cell": {"a": 9.794, "c": 5.927}, "sites": [["Ba", "2a", 0.25, 0.25, 0.25], ["Ca", "8g", 0.094, 0.6457, 0.1555], ["Au", "8g", 0.0497, 0.6028, 0.6528]], "relaxed_in": "r²SCAN", "starting_structure": "a calculated one from the Alexandria database"}, "values": {"mean_charges_e": {"Ba": 1.24, "Ca": 1.36, "Au": -1.67}, "mean_basin_volumes_Å3": {"Ba": 35.5, "Ca": 16.5, "Au": 45.7}}, "ground_state": {"method": "r²SCAN", "program": "our DFT code", "energy_above_hull_meV_per_atom": 96, "magnetic_order": "none"}, "run_times": {"this_property": ["Our DFT code, r²SCAN single point with Bader charges (18 atoms, 160 k-points): 17 s on 16 vCPUs (Intel Xeon)."]}}